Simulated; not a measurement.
{"formula": "Ti4CuC2S", "space_group": "P-6m2", "property": "optical response and colour of a metal", "method": {"name": "r²SCAN", "program": "dft", "known_error": "In our tests on 21 metals, its reflectance near 633 nm missed the measured one by 4 percentage points in the median, but by 19 to 28 in copper, TiN and AuAl₂, and in an earlier test by 38 in VN."}, "notes": ["The spectrum is that of independent particles, without local fields or spin–orbit coupling. The free electrons' damping isn't calculated, but taken as 0.1 eV. The transitions between bands are smeared by 0.1 eV, and their lifetimes, which would smooth peaks and dips, are left out.", "A reflectance is a flat surface's at normal incidence, and the colour is that of its mirror reflection in daylight. They and ε are means over polarisations. The film is free-standing and has that mean ε, and the sunlight is AM1.5G. The sphere is far smaller than the wavelength, and a value for a range is a mean over photon energy. The dip is the lowest clear local minimum from 390 to 750 nm, and its place is only rough.", "These are the figures of the magnetic order that is given, and can change much with that order. The plasma energy and colour can be far off if the moments are false.", "The lowest plasmon is taken as the first energy at which ε₁ rises through zero with an ε₂ under 2, or under 5 if that zero is sharp. The strongest peak of energy loss can lie far higher. Over 8 eV ε₁ often grazes zero, so the plasmon can be many eV wide, and another zero could have counted. Its energy hasn't been tested against measurement."], "caution": "The crystal's structure or ground state is in some doubt; see the notes after the results.", "values": {"unscreened_plasma_energy_of_free_electrons_eV": 2.99, "least_unscreened_plasma_energy_over_polarisations_eV": 2.3, "polarisation_of_plasmon_and_onset": "across c", "lowest_plasmon_eV": 10.17, "interband_onset_eV": null, "reflectance_percent": {"450 nm": 48, "550 nm": 43, "633 nm": 47, "650 nm": 47}, "permittivity_at_633_nm": {"ε1": 1.9, "ε2": 15}, "dip_in_reflectance": {"wavelength_nm": 510, "reflectance_percent": 43}, "interband_ε2": {"0.5 eV": 58, "0.75 eV": 43, "1 eV": 38, "1.25 eV": 29, "1.5 eV": 18, "2 eV": 14, "3 eV": 14, "5 eV": 11}, "colour_CIELAB": {"L*": 72, "a*": 4, "b*": -3, "C*": 5}, "sunlight_absorbed_by_an_opaque_piece_percent": 47, "daylight_through_a_10_nm_film_percent": 32, "width_of_hyperbolic_range_eV": 0.0, "absorption_of_a_small_sphere_in_water_um2_per_um3": {"400 to 700 nm": 14, "700 to 1350 nm": 6.4}, "mean_interband_ε2_from_800_to_2500_nm": 36}, "structure": {"cell": {"a": 3.125, "c": 12.021}, "sites": [["Ti", "2g", 0, 0, 0.3583], ["Ti", "2h", "1/3", "2/3", 0.1681], ["Cu", "1a", 0, 0, 0], ["C", "2i", "2/3", "1/3", 0.2616], ["S", "1d", "1/3", "2/3", 0.5]], "relaxed_in": "r²SCAN", "starting_structure": "a calculated one from the Open Quantum Materials Database"}, "ground_state": {"method": "r²SCAN", "program": "dft", "energy_above_hull_meV_per_atom": 91, "magnetic_order": "ferromagnetic", "kind_of_order_is_decided_in_this_method": false}, "notes_on_the_results": {"notes": ["The free electrons' plasma energy is 2.99 eV (3.3 across c and 2.3 along c). The plasmon is given for light polarised across c, where the crystal conducts best. That polarisation's ε₁ first rises through zero at 0.70 eV, but with an ε₂ of 43 that is too damped to count as a plasmon. The lowest zero that is sharp, or has little loss, is the plasmon at 10.17 eV.", "Up to 8 eV, the mean ε₂ of the transitions between bands has a local peak of 17 at 2.8 eV. For light polarised across c, the ε₂ of the transitions between bands is already over 1 at 0.3 eV, the lowest energy that is looked at, so no onset is given. A clear window, in which it stays under 1 just above the plasmon, is looked for only where the plasmon lies under 5 eV.", "At 633 nm, by axis, ε is −0.52 + 17i across c and 6.7 + 11i along c. Depending on the polarisation, it reflects 52% across c and 38% along c, a contrast of 14 points.", "The absorption of a small sphere of it in water has no strong, clear peak between 0.5 and 5 eV, but rises to 41 μm² per μm³ by 5 eV. The sphere's plasmon needs ε₁ near −3.5 and a small ε₂.", "From 0.70 eV to 1.08 eV, ε₁ is negative for one polarisation and positive for another, and that is the widest of several such stretches. But to count as hyperbolic it has to be larger in size than ε₂ in both, and no such range is 0.05 eV wide. Within that stretch it comes nearest at 0.92 eV, where ε is 11 + 41i across c and −8.1 + 31i along c.", "The remaining notes are on the crystal's structure and ground state.", "The magnetic order is undecided, since a rougher run with opposed spins, which are slight within the atomic spheres, ended near or below parallel spins and wasn't followed up. DFT often gives a metal weak moments that the real one lacks, so this one's may not be real."]}, "run_times": {"this_property": ["r²SCAN single point with independent-particle optics (8 atoms, 1,024 k-points, 95 bands, k·p interpolation between the k-points, spin-polarised): 3.2 min on 4 vCPUs (Intel Xeon)."]}}